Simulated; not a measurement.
{"formula": "La2HfRh3As4", "space_group": "P-4m2", "property": "optical response and colour of a metal", "method": {"name": "r²SCAN", "program": "dft", "known_error": "In our tests on 21 metals, its reflectance near 633 nm missed the measured one by 4 percentage points in the median, but by 19 to 28 in copper, TiN and AuAl₂, and in an earlier test by 38 in VN."}, "notes": ["The spectrum is that of independent particles, without local fields or spin–orbit coupling. The free electrons' damping isn't calculated, but taken as 0.1 eV. The transitions between bands are smeared by 0.1 eV, and their lifetimes, which would smooth peaks and dips, are left out.", "A reflectance is a flat surface's at normal incidence, and the colour is that of its mirror reflection in daylight. They and ε are means over polarisations. The film is free-standing and has that mean ε, and the sunlight is AM1.5G. The sphere is far smaller than the wavelength, and a value for a range is a mean over photon energy.", "r²SCAN misplaces the f levels of La, so the transitions from or to them are unreliable.", "The lowest plasmon is taken as the first energy at which ε₁ rises through zero with an ε₂ under 2, or under 5 if that zero is sharp. The strongest peak of energy loss can lie far higher. Over 8 eV ε₁ often grazes zero, so the plasmon can be many eV wide, and another zero could have counted. Its energy hasn't been tested against measurement."], "values": {"unscreened_plasma_energy_of_free_electrons_eV": 2.67, "least_unscreened_plasma_energy_over_polarisations_eV": 0.81, "polarisation_of_plasmon_and_onset": "across c", "lowest_plasmon_eV": 16.47, "interband_onset_eV": null, "reflectance_percent": {"450 nm": 45, "550 nm": 43, "633 nm": 45, "650 nm": 46}, "permittivity_at_633_nm": {"ε1": 5.5, "ε2": 16}, "interband_ε2": {"0.5 eV": 44, "0.75 eV": 26, "1 eV": 20, "1.25 eV": 19, "1.5 eV": 15, "2 eV": 16, "3 eV": 11, "5 eV": 9.7}, "colour_CIELAB": {"L*": 72, "a*": 2, "b*": 0, "C*": 2}, "sunlight_absorbed_by_an_opaque_piece_percent": 51, "daylight_through_a_10_nm_film_percent": 30, "width_of_hyperbolic_range_eV": 0.0, "absorption_of_a_small_sphere_in_water_um2_per_um3": {"400 to 700 nm": 14, "700 to 1350 nm": 6.3}, "mean_interband_ε2_from_800_to_2500_nm": 23}, "structure": {"cell": {"a": 4.34, "c": 10.442}, "sites": [["La", "2g", 0, 0.5, 0.2725], ["Hf", "1a", 0, 0, 0], ["Rh", "1b", 0.5, 0.5, 0], ["Rh", "2g", 0, 0.5, 0.6091], ["As", "1c", 0.5, 0.5, 0.5], ["As", "1d", 0, 0, 0.5], ["As", "2g", 0, 0.5, 0.8517]], "relaxed_in": "r²SCAN", "starting_structure": "a calculated one from the Alexandria database"}, "ground_state": {"method": "r²SCAN", "program": "dft", "energy_above_hull_meV_per_atom": 121, "magnetic_order": "none"}, "notes_on_the_results": {"notes": ["The free electrons' plasma energy is 2.67 eV (3.2 across c and 0.8 along c). The plasmon is given for light polarised across c, where the crystal conducts best. That polarisation's ε₁ first rises through zero at 1.09 eV, but with an ε₂ of 19 that is too damped to count as a plasmon. The lowest zero that is sharp, or has little loss, is the plasmon at 16.47 eV.", "For light polarised across c, the ε₂ of the transitions between bands is already over 1 at 0.3 eV, the lowest energy that is looked at, so no onset is given. A clear window, in which it stays under 1 just above the plasmon, is looked for only where the plasmon lies under 5 eV.", "At 633 nm, depending on the polarisation, it reflects 44% across c and 49% along c, a contrast of 5 points.", "The absorption of a small sphere of it in water has no strong, clear peak between 0.5 and 5 eV, but rises to 46 μm² per μm³ by 5 eV. The sphere's plasmon needs ε₁ near −3.5 and a small ε₂.", "From 0.3 eV, the lowest energy that is looked at, to 1.09 eV, ε₁ is negative for one polarisation and positive for another, and that is the widest of several such stretches. But to count as hyperbolic it has to be larger in size than ε₂ in both, and no such range is 0.05 eV wide. Within that stretch it comes nearest at 0.43 eV, where ε is −59 + 81i across c and 28 + 38i along c."]}, "run_times": {"this_property": ["r²SCAN single point with independent-particle optics (10 atoms, 294 k-points, 147-point k-mesh for the optics, 181 bands, k·p interpolation between the k-points): 2.2 min on 4 vCPUs (Intel Xeon)."]}}